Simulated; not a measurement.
{"formula": "Nb2RuPdSn2", "space_group": "I-42d", "property": "second-order optical susceptibility", "method": {"name": "r²SCAN perturbation theory to third order, for the electrons at low frequency with the ions held", "program": "The DFT code, with our own scripts for the figures over directions", "known_error": "In our tests on CdTe, ZnGeP₂, GaAs and ZnO, whose gaps in r²SCAN are under 1.5 eV, the largest entries were 1.2, 1.2, 1.35 and 3.2 times those measured with infrared light (ZnO's by Zu et al., arXiv:2304.14532), and a smaller entry was far rougher."}, "notes": ["The response has local fields but no excitons, and keeps r²SCAN's own gap, which is about 0.8 eV on its k-mesh, though a mesh can miss the band edges.", "d is half of χ⁽²⁾, in Voigt's notation with x, y and z along a, b and c. Symmetry, and Kleinman's at low frequency, gives the entries that aren't listed, and all change sign in the inverted crystal.", "A powder's d is Kurtz and Perry's root mean square over orientations, which ignores phase matching. The largest d is a size, without its sign.", "A direction in square brackets is a lattice vector's.", "The values leave out spin–orbit coupling.", "The remaining notes are on the crystal's structure and ground state.", "In an intermetallic compound, boride, carbide or silicide of a transition metal, the gap in r²SCAN can be too wide as well as too narrow."], "structure": {"cell": {"a": 6.203, "c": 12.373}, "sites": [["Nb", "8d", 0.2377, 0.25, 0.125], ["Ru", "4a", 0, 0, 0], ["Pd", "4b", 0, 0, 0.5], ["Sn", "8d", 0.7477, 0.25, 0.125]], "relaxed_in": "r²SCAN", "starting_structure": "a calculated one from the Open Quantum Materials Database"}, "values": {"powder_d_pm_per_V": 188, "largest_d_with_pump_and_harmonic_polarised_alike_pm_per_V": 257, "light_polarised_for_that_d": "along [221]", "d_pm_per_V": {"d14": -222}, "refractive_indices_for_light_polarised": {"across c": 4.896, "along c": 4.898}, "miller_ratio_pm_per_V": 0.015}, "ground_state": {"method": "r²SCAN", "program": "dft", "energy_above_hull_meV_per_atom": 2, "magnetic_order": "none"}, "notes_on_the_results": {"notes": ["Miller's ratio is the powder's d over the cube of the mean linear susceptibility. The run bounds its own numerical error at 0.48 pm/V in an entry of d."]}, "run_times": {"this_property": ["r²SCAN DFPT Raman tensors and χ⁽²⁾ with their ground state (12 atoms, 4×4×4 k-mesh, 9×9×9 k-mesh for the density and further k-points of its own for the field's response): 9.5 min on 16 vCPUs (Intel Xeon)."]}}